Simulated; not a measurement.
{"step": "SiF(CH3)2* → Si(CH3)2* + F*", "face": "Ru(0001)", "about": "Part of a network of reactions for the thermal atomic layer deposition of Ru on itself. The slab was cut from the crystal at rev-vdW-DF2's lattice (a = 2.711, c = 4.276 Å), and is 6.4 Å thick, with its lowest 50% of atoms held. In rev-vdW-DF2's tests of this slab with Cl, CO and an adatom, a finer k-mesh than the energies' moved an energy of adsorption by up to 0.01 eV (0.5%), a wider cell (where the site was the same) by 0.01 eV (0.6%), and more held layers by 0.07 eV (3.3%), where the percentages are of those energies' mean size.", "method": "Plane-wave PAW DFT in our DFT code. rev-vdW-DF2 made the structures and vibrations, from starts that learned potentials proposed, and r²SCAN+rVV10, optB88-vdW and RPBE are single points on those structures. optB88-vdW is close kin to rev-vdW-DF2, so their agreement shows little, and RPBE has no dispersion, so it binds large fragments too weakly. A star marks what is adsorbed. Each fragment is alone in its cell on a clean face, where a film that grows is crowded and rough. Energies are electronic, with no zero-point energy unless they say so. The slab is Ru64, with its lowest 32 atoms held, in a cell of 1.02 nm² by 25 Å, with a dipole correction. Its k-mesh is 2×2 shifted for structures and 3×3 shifted for energies, which are extrapolated from a Gaussian smearing of 0.2 eV. Each energy had a search for lower electronic states. rev-vdW-DF2's also tested for a magnet, and the other methods have spin only where it found one. Wavenumbers are with the slab held still, so by the reduced mass the stretch of a bond to one of its atoms is too low, by up to about half where that atom is much the lighter. Reactants and products are each at their lowest found, and apart, from runs that aren't among those timed here. Atoms count as bonded within 1.22 times the sum of their covalent radii plus 0.1 Å, and hollows of different stacking aren't told apart.", "search": "The learned potential PET-MAD began 18 scans and 40 guesses with the bonds half made, and refined the lowest, which it also tried at 24 other places. Another learned potential climbed from 32 copies of the lowest tops. DFT tried 3 of the lowest paths, and a lower one may exist. Moves between sites and conformers are taken to be faster than the step. One calculator jumped between all these structures, which is the likely cause of any warning on its trajectory's energy.", "known_errors": ["Against 15 barriers of small molecules on Ru, Rh, Ir and NiAl, derived from measurements (three are those of functionals that match molecular beams, one of them RPBE), the mean absolute error was 0.41 eV (46% of the mean size) in rev-vdW-DF2, 0.50 (55%) in r²SCAN+rVV10, 0.35 (39%) in optB88-vdW and 0.16 (18%) in RPBE. On average rev-vdW-DF2 put the 7 from the gas 0.56 eV (77%) too low, the 5 splittings on the surface 0.29 eV (31%) too low and the 3 recombinations 0.28 eV (22%) too high. In rev-vdW-DF2, 29 differences between them of over 0.2 eV (0.87 on average) were 58% off, and 86% had the right sign. So rev-vdW-DF2 missed our pass mark (0.2 eV and 25%, with differences under 50% off and 85% right in sign). RPBE met it. Trends between faces are barely tested. No measured case had a halogen, a precursor or a large ligand, or was on Mo or a silicide.", "A random 162 steps were searched again on PET-MAD alone, about three times as hard and from another seed. In rev-vdW-DF2 its top was over 0.1 eV lower (about 14% of a typical barrier) in 24, and that much higher in 11. Only 10 of the lower ones were converged saddles that lead to the products, and those were at most 0.5 eV lower.", "As a test of the program alone, VASP made r²SCAN+rVV10 single points on the same structures for 1099 steps of smaller fragments without spin. Its barriers differed from our DFT code's by a mean 0.004 eV (0.6% of their mean size), and by at most 0.03."], "outcome": "The top is a saddle that was converged on DFT's forces, with a negative curvature along its mode. DFT relaxations from its two sides gave the structures before and after it. Those could stop at 0.05 eV/Å, so either may be a shelf and no true minimum.", "top_above_the_reactants_eV": {"rev-vdW-DF2": 0.87, "r²SCAN+rVV10": 0.89, "optB88-vdW": 0.9, "RPBE": 0.94, "range": "0.07 eV, 8% of their mean size (0.03 eV without RPBE)"}, "reaction_energy_eV": {"rev-vdW-DF2": 0.58, "r²SCAN+rVV10": 0.57, "optB88-vdW": 0.63, "RPBE": 0.63, "range": "0.06 eV, 10% of their mean size (0.06 eV without RPBE)", "signs": "agree"}, "rates": {"about": "By transition-state theory, at kT/h over the highest in free energy of the top and the two sides, with no tunnelling, diffusion or count of equivalent paths. Where two fragments meet, a constant is per site, and is to be multiplied by both coverages. The adsorbate's atoms vibrate harmonically on a rigid slab, with imaginary modes and those under 50 cm⁻¹ raised to that, which understates the entropy of what is loosely bound.", "°C": [200, 300, 400], "forward": {"rev-vdW-DF2_zero_point_change_to_the_top_eV": -0.04, "rev-vdW-DF2_prefactor_over_the_top_at_300_°C_per_s": "6.5e+12", "log10_rate_constant_per_s": {"rev-vdW-DF2": [3.9, 5.5, 6.6], "r²SCAN+rVV10": [3.6, 5.3, 6.4], "optB88-vdW": [3.5, 5.2, 6.4], "RPBE": [3.2, 4.9, 6.1], "range": [0.7, 0.6, 0.5], "range_without_RPBE": [0.4, 0.3, 0.2]}}, "backward": {"rev-vdW-DF2_zero_point_change_to_the_top_eV": 0.0, "rev-vdW-DF2_prefactor_over_the_top_at_300_°C_per_s": "4.0e+12", "log10_rate_constant_per_s": {"rev-vdW-DF2": [9.5, 10.1, 10.4], "r²SCAN+rVV10": [9.2, 9.8, 10.2], "optB88-vdW": [9.7, 10.2, 10.6], "RPBE": [9.4, 9.9, 10.3], "range": [0.5, 0.4, 0.4], "range_without_RPBE": [0.5, 0.4, 0.4]}}}, "in_rev-vdW-DF2": {"apart": {"SiF(CH3)2*": "Si to 3 Ru; F to 1 Ru", "Si(CH3)2*": "Si to 3 Ru", "F*": "F to 3 Ru"}, "along_the_path": {"before": {"eV_against_the_top_on_the_structures_mesh": -0.87, "parting_Si5–F10_Å": 1.7, "bonded": "Si to 3 Ru; F to 1 Ru"}, "top": {"eV_against_the_top_on_the_structures_mesh": 0.0, "parting_Si5–F10_Å": 2.47, "bonded": "Si to 3 Ru; F to 1 Ru"}, "after": {"eV_against_the_top_on_the_structures_mesh": -0.18, "parting_Si5–F10_Å": 3.21, "bonded": "Si to 3 Ru; F to 3 Ru"}}, "at_the_top": {"bonds_to_the_slab_Å": {"Si5–Ru(s)": [2.35, 2.5, 2.7], "F10–Ru(s)": [2.08]}, "own_bonds_Å": {"C1–Si5": 1.91, "Si5–C6": 1.88}, "bader_charge_e": -0.14, "bader_charges_e": {"C1": -0.74, "Si5": 1.79, "C6": -0.7, "F10": -0.67}, "work_function_eV": {"clean": 5.3, "with_it": 4.75}, "d_band_centre_of_the_bonded_atoms_when_clean_eV": -1.46, "largest_move_of_a_slab_atom_Å": 0.11, "wavenumbers_cm-1": "163i 64 71 105 126 127 160 182 217 293 305 387 605 654 686 704 733 822 1215 1258 1295 1381 1395 1396 2598 2933 2941 3013 3018 3031", "structure_Å": "C1 0.00 0.00 2.63; H2 -0.79 -0.49 1.99; H3 -0.58 0.64 3.31; H4 0.47 -0.83 3.18; Si5 1.41 1.10 1.95; C6 2.34 1.68 3.47; H7 2.55 0.83 4.13; H8 3.28 2.17 3.19; H9 1.72 2.42 4.01; F10 2.95 -0.82 1.96; Ru(s) -0.19 0.01 0.06; Ru(s) 2.61 -0.02 0.07; Ru(s) 1.17 2.44 0.02"}}, "run_times": ["a search for a fragment's poses with the learned potential PET-MAD (74 atoms): 482 s on 16 vCPUs (Intel Xeon).", "a search for a step's saddles with the learned potential PET-MAD (74 atoms): 1,512 s on 16 vCPUs (AMD EPYC).", "rev-vdW-DF2 search for a saddle and its ends in our DFT code, with the learned potential PET-MAD choosing the steps, 2 runs (74 atoms): 445 to 808 s each on 16 vCPUs (AMD EPYC, Intel Xeon).", "rev-vdW-DF2 relaxation of a slab in our DFT code (64 atoms): 29 s on 16 vCPUs (AMD EPYC).", "rev-vdW-DF2 single point on a slab in our DFT code, with a search for lower electronic states, 3 runs (64 to 74 atoms): 18 to 319 s each on 16 vCPUs (AMD EPYC).", "r²SCAN+rVV10 single point on a slab in our DFT code, with a search for lower electronic states, 2 runs (64 to 74 atoms): 115 to 167 s each on 16 vCPUs (AMD EPYC).", "optB88-vdW single point on a slab in our DFT code, with a search for lower electronic states, 2 runs (64 to 74 atoms): 35 to 50 s each on 16 vCPUs (AMD EPYC).", "RPBE single point on a slab in our DFT code, with a search for lower electronic states, 2 runs (64 to 74 atoms): 31 to 65 s each on 16 vCPUs (AMD EPYC).", "searches for saddles and their ends with a learned potential, and not DFT (74 atoms): 17 s on one shared H100.", "rev-vdW-DF2 force constants of an adsorbate by finite differences in our DFT code, 2 runs (74 atoms): 452 to 1,411 s each on 16 vCPUs (AMD EPYC, Intel Xeon)."]}